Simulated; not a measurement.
{"property": "migration barrier of a dopant or an impurity", "host": "SiGe", "host_structure": "ordered zinc-blende", "guest": "Li", "defect": "interstitial Li", "charge": 1, "unpaired_electrons": 0, "choice_of_charge": "Only this charge was tried. It needn't be the stable one at a given Fermi level.", "definition": "The highest point of the lowest path that was found on which the guest can travel without end in at least one direction, counted from the defect's lowest form (a form is a relaxed local minimum), at a fixed charge and spin. As for diffusion in equilibrium, the path needn't pass through that form, though a guest that starts there has to get out of it first. The guest may take a host atom's site while that atom stays beside it (within 3.3 Å for the lowest form, unless the path has a lower one, and about 4.7 Å on the way, or 0.3 Å more in the larger cell). It leaves out the energy to form the defect, and any trapping at others.", "method": "Plane-wave PAW DFT in our DFT code, on the host's r²SCAN lattice, with the supercell fixed and all atoms free. Forms were relaxed from many starts and joined by climbing-image elastic bands, in r²SCAN at 420 eV, in 64 sites with 2×2×2 k-points. The search then went on from its low forms and hops in 216 sites with one mean-value k-point. In all it took 43 relaxations and 10 bands in r²SCAN. r²SCAN's barrier is from single points on the deciding structures, at 520 eV with 2×2×2 k-points. HSE06's adds to each of those the change from r²SCAN to HSE06 in the 64-site cell, where both relaxed the forms and the bands. HSE06 had no search of its own. The barrier has no spin polarisation. Single points at 420 eV, with the searches' k-points, then tested the lowest form and the highest saddle against r²SCAN's triplet and, if that lay under 2.5 eV above, against a start with opposite spins. Warnings about magnetism can come from those. A charged cell has a uniform background, and no correction, which would nearly cancel in a barrier. There is no zero-point, thermal, spin–orbit or added dispersion term.", "known_errors": "Against measured barriers of interstitials, r²SCAN missed 13 in covalent semiconductors, mostly silicon, by 0.11 eV on average (at worst 0.75 too low); 5 of H, Li and He in TiO₂, SnO₂ and In₂O₃ by 0.42 eV on average (at worst 1.15 too low); and 10 loosely measured ones, most in nitrides, by 0.43 eV on average (at worst 1.15 too low). HSE06 did about as well. None was of a halogen or in HfO₂, ZrO₂ or Al₂O₃, and a measured barrier can include trapping or be along a harder direction. The search can miss a lower form or path. A second one, with other random starts and twice the effort, moved 3 of 97 barriers by over 0.1 eV. VASP, on the same structures, came within 0.02 eV of 18 r²SCAN barriers of closed-shell defects in hosts with a gap, on average, and 0.11 at worst.", "migration_barrier_eV": {"r2SCAN": 0.58, "HSE06": 0.56}, "r2SCAN_barrier_is_for_travel": "in all three dimensions", "directions": {"about": "These are r²SCAN's as relaxed, and those by extent count from form A. Directions and planes are in the conventional cell, and stand for their equivalents, which together may span more dimensions than one path does. All but the lowest had a lighter search, and so are upper bounds.", "r2SCAN_barriers_by_extent_of_travel_eV": {"in all three dimensions": 0.57}}, "path": {"about": "Structures and energies here are r²SCAN's as relaxed, before the final single points, and energies count from form A. A letter stands for all of a form's copies by symmetry, and a hop may be taken either way. Up to five of the lowest forms are listed, with those on the path. Other atoms than those named may lie well off their sites.", "forms": {"A": {"r2SCAN_energy_eV": 0.0, "is": "Li between the sites. Nearest to the guest are 4 Ge at 2.48 to 2.49 Å and 6 Si at 2.80 Å."}, "B": {"r2SCAN_energy_eV": 0.03, "is": "Li between the sites. Nearest to the guest are 4 Si at 2.48 to 2.49 Å and 6 Ge at 2.79 to 2.80 Å."}}, "hops": [{"hop": 1, "between": ["B", "A"], "largest_moves": "Li by 2.4 Å", "r2SCAN_energies_along_it_eV": [0.03, 0.31, 0.57, 0.44, 0.13, 0.0], "is_the_highest": true}], "a_sequence_of_hops_that_repeats": [1, 1], "at_the_highest_saddle": "Nearest to the guest are 3 Ge at 2.40 Å and 3 Si at 2.40 Å."}, "r2SCAN_as_relaxed_by_sites_in_the_supercell_eV": {"64": 0.58, "216": 0.57, "64, for the larger cell's form and saddle": 0.58}, "structures": {"about": "The cells are the host's r²SCAN ones. The atoms are those within 4.5 Å of the guest, in Å from it, as r²SCAN relaxed them. The saddle needn't lie beside the lowest form.", "space_group": "F-43m (216)", "conventional_cell_ang": [[5.545, 0.0, 0.0], [0.0, 5.545, 0.0], [0.0, 0.0, 5.545]], "supercell_ang": [[0.0, 0.0, 16.635], [16.635, 0.0, 0.0], [0.0, 16.635, 0.0]], "lowest_form": ["Li 0.00 0.00 0.00", "Ge 1.43 -1.43 1.43", "Ge -1.43 1.43 1.43", "Ge -1.43 -1.43 -1.43", "Ge 1.44 1.44 -1.44", "Si 0.00 -2.80 0.00", "Si -2.80 0.00 0.00", "Si 0.00 0.00 2.80", "Si 0.00 0.00 -2.80", "Si 2.80 0.00 0.00", "Si 0.00 2.80 0.00"], "highest_saddle": ["Li 0.00 0.00 0.00", "Ge -0.73 2.17 0.73", "Ge -0.73 -0.73 -2.17", "Ge 2.17 -0.73 0.73", "Si 0.74 0.74 2.16", "Si -2.16 0.74 -0.74", "Si 0.74 -2.16 -0.74", "Si -2.06 -2.06 2.06", "Ge 2.08 2.08 -2.08", "Ge -3.48 -0.69 0.69", "Ge -0.69 -0.69 3.48", "Ge -0.69 -3.48 0.69", "Si 0.70 3.49 -0.70", "Si 0.70 0.70 -3.49", "Si 3.49 0.70 -0.70"]}, "warnings_in_any_run_including_those_set_aside": {"cutoff_below_recommended": "The cutoff of 420 eV is below the recommended 500 eV.", "neb_end_point": "The first end point is at least 0.028 eV higher than another geometry on the same side of the energy maximum, so the barrier from this end point is underestimated.", "lost_moment": "An atom or the cell lost its initial magnetic moment."}, "run_times": ["a first look at one charge, with several r²SCAN relaxations side by side, in our DFT code (65 atoms): 370 s on 16 vCPUs (AMD EPYC).", "a stretch of the search, which is many r²SCAN relaxations and elastic bands, in our DFT code, 3 runs (65 to 217 atoms): 303 to 1,625 s each on 16 vCPUs (AMD EPYC).", "r²SCAN single point, in our DFT code, 2 runs (65 atoms): 54 to 56 s each on 16 vCPUs (AMD EPYC).", "r²SCAN single point, at the higher cutoff and on the finer mesh, in our DFT code, 3 runs (217 atoms): 314 to 389 s each on 16 vCPUs (AMD EPYC).", "relaxations in r²SCAN and then in HSE06, in our DFT code, 2 runs (65 atoms): 147 to 154 s each on 16 vCPUs (AMD EPYC).", "elastic bands in r²SCAN and then in HSE06, with their ends' relaxations, in our DFT code (65 atoms): 498 s on 16 vCPUs (AMD EPYC).", "HSE06 single point, in our DFT code (65 atoms): 136 s on 16 vCPUs (AMD EPYC).", "r²SCAN single points that test a closed shell against spin-polarised states, in our DFT code (217 atoms): 788 s on 16 vCPUs (AMD EPYC).", "r²SCAN and HSE06 single points that test a closed shell against spin-polarised states, in our DFT code, 2 runs (65 atoms): 802 to 900 s each on 16 vCPUs (AMD EPYC)."]}